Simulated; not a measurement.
{"formula": "BiNpCl2F6", "space_group": "Pmmn", "property": "Bader charges", "method": {"name": "r²SCAN+rVV10, with Bader's analysis of the density", "program": "our DFT code", "known_error": "In our tests on over 100 crystals, our DFT code's and VASP's mean charges of an element differed by 0.01 e in the median, and by about 0.3 e at most, in perchlorates, where our DFT code's match a calculation with all the electrons."}, "notes": ["Sites are numbered by element in the order of the structure's list, and are given only where an element's atoms differ by 0.05 e or more.", "A Bader charge is not an oxidation state: in a salt it's usually smaller, and in an alloy it also counts how the atoms share the space.", "Our own script averages the atoms' charges, and gives any maximum of the density on a bond between two like atoms of a non-metal or metalloid to those atoms.", "The values leave out spin–orbit coupling.", "The remaining notes are on the crystal's structure and ground state.", "A partly filled 5f shell has several states in r²SCAN, and a calculation can end in one that is up to 0.1 eV per atom above the lowest, with another gap and another ranking of the magnetic orders.", "The ground state's moments on neptunium are the spins alone, without the orbital moments that spin–orbit coupling brings. The real moments on neptunium, and their order, may be quite different, or they may vanish.", "r²SCAN puts the filled 5f levels of neptunium too high and the empty ones too low, so the real gap may be much wider than r²SCAN's, as it was by 1.5 to 2 eV in our tests of three dioxides.", "With spin–orbit coupling a gap in r²SCAN+rVV10 is usually too narrow, so it needn't be nearer the real one than the gap without.", "r²SCAN+rVV10 can choose the wrong magnetic order, or give one to a crystal that really has none."], "caution": "The crystal's structure or ground state is in some doubt; see the notes after the results.", "structure": {"origin_choice": 2, "cell": {"a": 7.05, "b": 9.06, "c": 5.898}, "sites": [["Bi", "2a", 0.25, 0.25, 0.091], ["Np", "2b", 0.25, 0.75, 0.3096], ["Cl", "4e", 0.25, 0.0518, 0.8017], ["F", "4e", 0.25, 0.5257, 0.3088], ["F", "4f", 0.5621, 0.25, 0.976], ["F", "4f", 0.5413, 0.25, 0.4471]], "relaxed_in": "r²SCAN+rVV10", "starting_structure": "a calculated one from the Alexandria database"}, "values": {"mean_charges_e": {"Bi": 1.99, "Np": 3.05, "Cl": -0.55, "F": -0.66}, "charges_of_unlike_sites_e": {"F1": -0.63, "F2": -0.69, "F3": -0.65}, "mean_basin_volumes_Å3": {"Bi": 20.6, "Np": 15.1, "Cl": 30.6, "F": 15.2}}, "ground_state": {"method": "r²SCAN+rVV10", "program": "our DFT code", "energy_above_hull_meV_per_atom": 110, "magnetic_order": "antiferromagnetic", "kind_of_order_is_decided_in_this_method": false}, "notes_on_the_results": {"notes": ["The remaining notes are on the crystal's structure and ground state.", "The magnetic order is undecided, since the lowest states are too close to rank with confidence.", "A distortion to a lower symmetry strains the crystal by up to 0.8% and shifts atoms by up to 0.05 Å, which is averaged out in the structure that is given."]}, "run_times": {"this_property": ["Our DFT code, r²SCAN+rVV10 single point with Bader charges (40 atoms, 48 k-points, spin-polarised): 3.5 min on 16 vCPUs (Intel Xeon)."]}}